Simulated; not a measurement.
{"formula": "CsAuBr3", "space_group": "I4/mmm", "property": "relaxed structure and ground state", "method": {"name": "BEEF-vdW", "program": "VASP 6.6.1", "in_general": "The crystal is relaxed with density functional theory in VASP, a plane-wave PAW code, using BEEF-vdW, a nonlocal van der Waals functional that was trained on molecules, solids and surfaces, with spin. DFT starts from a learned potential's guess (PET-MAD or PET-OMat) where that lies near the starting structure, and from the starting structure too where the guess goes far. A few collinear magnetic orders are tried wherever a moment survives, and the relaxation keeps the starting symmetry unless such an order lowers it. All this is at 0 K, for perfectly ordered crystals, without zero-point energy, spin–orbit coupling or a Hubbard U. VASP gives the energies, forces and stresses, and our own optimiser moves the atoms and the cell, with the stress corrected for the finite cutoff."}, "values": {"volume_Å3_per_atom": 38.82, "density_g_per_cm3": 4.87, "formation_energy_eV_per_atom": -0.949, "band_gap_eV": 0.79, "least_direct_gap_eV": 0.8, "magnetic_order": "none"}, "structure": {"cell": {"a": 8.08, "c": 11.892}, "sites": [["Cs", "4d", 0, 0.5, 0.25], ["Au", "2a", 0, 0, 0], ["Au", "2b", 0, 0, 0.5], ["Br", "4e", 0, 0, 0.208], ["Br", "8h", 0.2787, 0.2787, 0]], "relaxed_in": "BEEF-vdW", "starting_structure": "a calculated one from the Materials Project", "before_relaxation": {"space_group": "I4/mmm", "cell": {"a": 7.81, "c": 11.461}, "sites": [["Cs", "4d", 0, 0.5, 0.25], ["Au", "2a", 0, 0, 0], ["Au", "2b", 0, 0, 0.5], ["Br", "4e", 0, 0, 0.2131], ["Br", "8h", 0.2746, 0.2746, 0]]}}, "notes_on_the_results": {"notes": ["Relaxed CsAuBr₃: space group I4/mmm, 10 atoms in the primitive cell, 38.82 Å³ per atom, 4.87 g/cm³", "Neighbours: Cs has 12 Br (4 at 4.07 and 8 at 4.14 Å) [CsBr₁₂ cuboctahedron]. Au1 has 6 Br (2 at 2.47 and 4 at 3.19 Å, the nearest two 180° apart). Au2 has 4 Br at 2.53 Å [AuBr₄ square]. Br1 has 1 Au at 2.47 Å and 4 Cs at 4.07 Å. Br2 has 2 Au at 2.53 and 3.19 Å (180° apart) and 4 Cs at 4.14 Å.", "Formation energy: −0.949 eV per atom, from bcc Cs (space group Im-3m), fcc Au (space group Fm-3m) and solid Br₂ (space group Cmce).", "Magnetism: no moments survive from a start with parallel spins.", "Band gap (BEEF-vdW): 0.79 eV, indirect, from a point near k = (0.43, 0, 0.05) to a point near k = (0.5, 0, 0.07). At their nearest, the two edges' k-points lie 0.06 Å⁻¹ apart. The least direct gap is 0.80 eV, at a point near k = (0.47, 0, 0). Here k is in the reciprocal axes of the conventional cell."]}, "run_times": {"this_calculation": ["VASP, BEEF-vdW single point (10 atoms, 16 k-points, spin-polarised, light settings): 74 s on 16 vCPUs (Intel Xeon).", "The learned potential PET-OMat, finite-difference Hessian to precondition DFT's relaxation, 2 runs (10 atoms): 8 to 11 s each on 4 vCPUs (AMD EPYC).", "VASP, BEEF-vdW relaxation, 2 runs (10 atoms): 3.3 min (75 k-points, 3 steps) and 5.0 min (3×3×3 k-mesh, 4 steps) on 16 vCPUs (Intel Xeon).", "VASP, BEEF-vdW single point with band energies (10 atoms, 75 k-points, bands at 100 k-points): 3.9 min on 16 vCPUs (Intel Xeon).", "Together these used 3.6 vCPU-hours."]}}